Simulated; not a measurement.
{"formula": "CeIr2Ge2", "space_group": "P4/nmm", "property": "surface energy and work function", "of": {"face": "(1 0 0)", "termination": "CeIr2Ge2, with CeIr2Ge2 at 2.13 Å beneath it as cut"}, "method": {"name": "r²SCAN on a slab", "program": "dft"}, "notes": ["The cut breaks 14.0 Ce–Ge (3.25 to 3.26 Å), 14.0 Ce–Ir (3.23 to 3.34 Å), 9.3 Ir–Ge (2.49 to 2.50 Å) and 4.7 Ir–Ir (3.01 Å) bonds per nm², for the two new faces together.", "The slab is bare and stoichiometric. A learned potential (PET-OMat) chose its cut and starting positions, from which r²SCAN relaxed it.", "The values leave out spin–orbit coupling.", "The remaining notes are on the crystal's structure and ground state.", "r²SCAN leaves the 4f electron of trivalent Ce at the Fermi level, which can make an insulator a metal. A partly filled 4f shell has several states in r²SCAN, and a calculation can end in one that is up to 0.1 eV per atom above the lowest.", "r²SCAN can give a metal moments that are too large, or that the real one lacks, and can choose the wrong order."], "caution": "Some of these results are doubtful; see the notes after them.", "values": {"surface_energy_J_per_m2": null, "work_function_eV": null}, "structure": {"origin_choice": 2, "cell": {"a": 4.255, "c": 10.076}, "sites": [["Ce", "2c", 0.25, 0.25, 0.2556], ["Ir", "2a", 0.75, 0.25, 0], ["Ir", "2c", 0.25, 0.25, 0.6278], ["Ge", "2b", 0.75, 0.25, 0.5], ["Ge", "2c", 0.25, 0.25, 0.8693]], "relaxed_in": "r²SCAN", "starting_structure": "a measured one from the Crystallography Open Database", "slab": {"atoms": 30, "thickness_A": 12.8, "surface_cell": {"a": 4.25, "b": 10.08, "gamma": 90.0}}}, "ground_state": {"method": "r²SCAN", "program": "dft", "energy_above_hull_meV_per_atom": 0, "magnetic_order": "ferromagnetic", "kind_of_order_is_decided_in_this_method": false}, "notes_on_the_results": {"notes": ["Those differ slightly, which adds to the error of any difference between the runs, and can by itself fail a check.", "The slab, or the cell that it's set against, may not have kept the crystal's state of spins and orbitals. So its figures are unreliable, and none is given as a value.", "The remaining notes are on the crystal's structure and ground state.", "Learned potentials relaxed some other structures of this formula and put them higher, and DFT didn't calculate them, so one may still be lower.", "The magnetic order is undecided, since the lowest states are too close to rank with confidence."], "on_the_method": {"known_error": "None applies, since it gives no value."}}, "run_times": {"this_property": ["The learned potential PET-OMat, first guess at the structure, which DFT may not use (10 atoms): 7 s on 4 vCPUs (AMD EPYC).", "The learned potential PET-OMat, screening and relaxations of candidate slabs, 3 runs (at most 96 atoms): from 24 s (1 face) to 3.8 min (13 faces) on 16 vCPUs (AMD EPYC), summing to 4.8 min.", "r²SCAN relaxation in a fixed cell, with its SCF unconverged (50 atoms, 24 k-points, spin-polarised, cell with vacuum, 3 steps): 48 min on 16 vCPUs (AMD EPYC 9R45).", "r²SCAN relaxation in a fixed cell (50 atoms, 24 k-points, spin-polarised, cell with vacuum, 11 steps): 7.0 h on 32 vCPUs (Intel Xeon).", "r²SCAN relaxation in a fixed cell, 3 runs (spin-polarised, cell with vacuum): from 11 min (20 atoms, 81 k-points, 4 steps) to 81 min (40 atoms, 45 k-points, 5 steps) on 16 vCPUs, summing to 1.8 h.", "r²SCAN single point, with its SCF unconverged, 2 runs (spin-polarised, cell with vacuum): 62 min (50 atoms, 45 k-points) and 2.0 h (40 atoms, 91 k-points) on 16 vCPUs (Intel Xeon).", "r²SCAN single point, 2 runs (spin-polarised, cell with vacuum): 2.8 h (50 atoms, 45 k-points) and 3.2 h (40 atoms, 91 k-points) on 32 vCPUs (Intel Xeon).", "r²SCAN single point (20 atoms, 169 k-points, spin-polarised, cell with vacuum): 48 min on 16 vCPUs (Intel Xeon).", "r²SCAN single point (30 atoms, 78 k-points, spin-polarised, cell with vacuum): 6.0 min on one H100 GPU.", "r²SCAN single point, 3 runs (spin-polarised): from 37 s (10 atoms, 1,183 k-points) to 2.9 min (10 atoms, 1,170 k-points) on 16 vCPUs (Intel Xeon), summing to 5.4 min.", "r²SCAN single point (10 atoms, 1,248 k-points, spin-polarised): 4.9 min on 4 vCPUs (AMD EPYC 7R13).", "Together these used 521 vCPU-hours and 6.0 min of an H100.", "These runs were for 4 cuts of its faces together."]}}